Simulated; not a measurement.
{"formula": "Ca3TeS2", "space_group": "P-3m1", "property": "infrared spectrum", "method": {"name": "r²SCAN+rVV10, from the harmonic vibrations at Γ and the Born charges, with the response to a field in r²SCAN", "program": "dft", "known_error": "In our tests of r²SCAN on 200 measured infrared and Raman lines of 41 crystals, half of the frequencies were within 1.6% and nine in ten within 7%, soft ones worst, but no intensity was compared with a measurement."}, "notes": ["By symmetry, the optical modes are 2A1g + 2Eg, seen in Raman spectra alone; and 3A2u + 3Eu, seen in infrared spectra alone.", "Only a few kinds of bond are examined in naming a mode's motion, so it may also stretch others.", "The lines are at their harmonic, transverse frequencies. Stability away from Γ wasn't calculated. Intensities are areas, averaged over directions and for a mole of the formula as it's written. A relative one has the largest as 100, and is null where symmetry forbids the line. Brackets give the direction of the field that is absorbed. Only the main shares of the kinetic energy are given.", "The values leave out spin–orbit coupling.", "The remaining notes are on the crystal's structure and ground state.", "The gap in r²SCAN+rVV10 is typically 20 to 30% too narrow, by our tests.", "With spin–orbit coupling a gap in r²SCAN+rVV10 is usually too narrow, so it needn't be nearer the real one than the gap without."], "values": {"infrared_active_lines": 6, "strongest_line_cm-1": 212, "its_intensity_km_per_mol": 1499, "total_intensity_km_per_mol": 2407, "highest_polar_longitudinal_frequency_cm-1": 321, "lines": [{"frequency_cm-1": 98, "symmetry": "Eu (⊥ c)", "relative_intensity": 0, "raman_active": false, "kinetic_energy": "Te 44%, Ca 35%, S 21%"}, {"frequency_cm-1": 127, "symmetry": "Eg", "relative_intensity": null, "raman_active": true, "kinetic_energy": "Ca 70%, S 30%"}, {"frequency_cm-1": 140, "symmetry": "A2u (∥ c)", "relative_intensity": 1, "raman_active": false, "kinetic_energy": "Te 51%, Ca 31%, S 18%"}, {"frequency_cm-1": 168, "symmetry": "Eu (⊥ c)", "relative_intensity": 4, "raman_active": false, "kinetic_energy": "Ca 84%"}, {"frequency_cm-1": 189, "symmetry": "A1g", "relative_intensity": null, "raman_active": true, "kinetic_energy": "Ca 52%, S 48%"}, {"frequency_cm-1": 206, "symmetry": "Eg", "relative_intensity": null, "raman_active": true, "kinetic_energy": "S 70%, Ca 30%", "motion": "stretches Ca–S"}, {"frequency_cm-1": 212, "symmetry": "A2u (∥ c)", "relative_intensity": 49, "raman_active": false, "kinetic_energy": "Ca 52%, S 45%", "motion": "stretches Ca–S"}, {"frequency_cm-1": 212, "symmetry": "Eu (⊥ c)", "relative_intensity": 100, "raman_active": false, "kinetic_energy": "S 57%, Ca 43%", "motion": "stretches Ca–S"}, {"frequency_cm-1": 274, "symmetry": "A2u (∥ c)", "relative_intensity": 5, "raman_active": false, "kinetic_energy": "Ca 79%, S 16%"}, {"frequency_cm-1": 298, "symmetry": "A1g", "relative_intensity": null, "raman_active": true, "kinetic_energy": "S 52%, Ca 48%", "motion": "stretches Ca–S"}]}, "structure": {"cell": {"a": 4.16, "c": 10.266}, "sites": [["Ca", "1a", 0, 0, 0], ["Ca", "2d", "1/3", "2/3", 0.3102], ["Te", "1b", 0, 0, 0.5], ["S", "2d", "1/3", "2/3", 0.8445]], "relaxed_in": "r²SCAN+rVV10", "starting_structure": "a calculated one from the Open Quantum Materials Database"}, "ground_state": {"method": "r²SCAN+rVV10", "program": "dft", "energy_above_hull_meV_per_atom": 46, "magnetic_order": "none"}, "notes_on_the_results": {"notes": ["The Born charges, as means over directions and each element's atoms, are 2.35 for Ca, −2.14 for Te and −2.45 for S."]}, "run_times": {"this_property": ["r²SCAN+rVV10 finite-difference Γ-point phonons with their ground state (6 atoms, 144 k-points): 23 s on 16 vCPUs (Intel Xeon).", "r²SCAN DFPT permittivity and Born charges with their ground state (6 atoms, 144 k-points, further k-points of its own for the field's response): 16 s on 16 vCPUs (AMD EPYC).", "Together these used 10 vCPU-minutes."]}}